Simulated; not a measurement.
{"formula": "Sc6AuSb2", "space_group": "P-62m", "property": "electric field gradients and quadrupole couplings", "method": {"name": "r²SCAN", "program": "dft", "known_error": "These runs use the DFT code's usual PAW data, as the ground state did."}, "notes": ["The gradients are for atoms at rest. Vzz is the tensor's principal value of largest size. A coupling is the size of eQVzz/h, for the isotope's tabulated quadrupole moment Q (Stone, IAEA, INDC(NDS)-0833, 2021). A site's number counts its element's sites in the structure's order.", "Spin–orbit coupling is left out, which can move the gradients at and beside Au and Sb. In our tests it moved some heavy elements' by next to nothing, and Bi's in Bi₂Se₃ by over half.", "The gradients are those of the magnetic state, whose order, uneven filling of the orbitals or slight distortion can give a site a gradient or an asymmetry that the structure's symmetry forbids. Where it makes a site's atoms differ, the largest is given. An NQR line leaves out the hyperfine field of that order, which would split it.", "The remaining notes are on the crystal's structure and ground state.", "r²SCAN can give a metal moments that are too large, or that the real one lacks, and can choose the wrong order."], "caution": "Some of these results are doubtful; see the notes after them.", "values": {"sites": {"Sc1": {"Vzz_1e21_V_per_m2": -2.12, "asymmetry": 0.48, "isotope": "45Sc", "quadrupole_coupling_size_MHz": 11.3, "highest_NQR_line_MHz": 2.36}, "Sc2": {"Vzz_1e21_V_per_m2": 1.93, "asymmetry": 0.18, "isotope": "45Sc", "quadrupole_coupling_size_MHz": 10.3, "highest_NQR_line_MHz": 2.2}, "Au": {"Vzz_1e21_V_per_m2": 11.8, "asymmetry": 0.0, "Vzz_axis": "along c", "isotope": "197Au", "quadrupole_coupling_size_MHz": 156, "highest_NQR_line_MHz": 78.2}, "Sb": {"Vzz_1e21_V_per_m2": 0.57, "asymmetry": 0.0, "isotope": "121Sb", "quadrupole_coupling_size_MHz": 7.5, "highest_NQR_line_MHz": 2.25}}}, "structure": {"cell": {"a": 7.715, "c": 4.015}, "sites": [["Sc", "3f", 0.4037, 0, 0], ["Sc", "3g", 0.7542, 0, 0.5], ["Au", "1a", 0, 0, 0], ["Sb", "2d", "1/3", "2/3", 0.5]], "relaxed_in": "r²SCAN", "starting_structure": "a calculated one from the Alexandria database"}, "ground_state": {"method": "r²SCAN", "program": "dft", "energy_above_hull_meV_per_atom": 35, "magnetic_order": "ferromagnetic"}, "notes_on_the_results": {"notes": ["By Löwdin's projections in the DFT code, Au's d orbitals hold 9.48 electrons, and dxy + dx²−y² − (dxz + dyz)/2 − dz² is +0.04, with z along the axis of Vzz. These counts move charge from anions to cations, so they compare only between sites with like neighbours, and to about 0.03 electron. A positive imbalance makes Vzz more positive, but uneven p orbitals, which aren't counted, often outweigh it.", "The gradient at Au is less sure than the known error says. Those of linear gold(I) were 11 to 38% too small, and those of square-planar gold(III) up to 1.9 mm/s off, most of all where the measured one is near zero.", "At Sc1, Sc2 and Sb, a coarser mesh of k-points may change the gradient by up to a quarter, or by 0.04 × 10²¹ V/m² where it is small."]}, "run_times": {"this_property": ["r²SCAN single point with electric field gradients (9 atoms, 2,420 k-points, spin-polarised): 2.7 min on 16 vCPUs (Intel Xeon).", "r²SCAN single point with electric field gradients on a coarser k-mesh as a check (9 atoms, 1,296 k-points, spin-polarised): 4.1 min on 4 vCPUs (Intel Xeon).", "r²SCAN single point (9 atoms, 576 k-points, spin-polarised): 2.7 min on 4 vCPUs (AMD EPYC).", "Together these used 70 vCPU-minutes."]}}